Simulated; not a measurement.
{"formula": "RbFeCrTe3", "space_group": "P2_1/m", "property": "magnetic ground state among collinear orders", "method": {"name": "r²SCAN+rVV10", "program": "dft", "known_error": "On metals of V to Ni other than oxides and halides in our tests, it told rightly whether a magnet has a net moment or is an antiferromagnet in 82 of 96, made strong magnets' net moments 14% too large on average, and gave moments to 13 of 22 that have no magnetic order. Its competing phases and elements may have used any of our builds. Put on one zero, their energies agreed within 0.13 meV per atom in nine of ten, but about one magnetic run in fifty ended in another state."}, "notes": ["The moments are spins alone, and a site's is that within a sphere whose radius is about 0.4 of its atom's shortest bond.", "A label such as Te1 counts that element's sites, in the structure's order.", "The values with spin–orbit coupling rest on a further run, with no atom moved and the spins started along c. All the others leave it out.", "Moments that are too large can reverse the polarisation's sign, as they do in iron.", "In our tests, without rVV10, r²SCAN made most magnetic metals' net moments too large, a few by over half. A weak moment can be several times too large, and even a large one may not be real.", "r²SCAN puts the magnetic metals Cr, Fe and Co too low in energy beside many of their compounds, so this crystal's energy above the hull may be too high."], "caution": "Some of these results are doubtful; see the notes after them.", "values": {"magnetic_order": "ferrimagnetic", "kind_of_order_is_decided_in_this_method": false, "net_moment_μB_per_formula_unit": 0.87, "magnetisation_T": 0.056, "site_moments_μB": {"Fe": 3.26, "Cr": -3.12, "Te1": 0.12, "Te2": 0.21, "Te3": 0.12}, "spin_polarisation_at_fermi_level_percent": -19, "with_spin_orbit": {"sizes_of_spin_moments_μB": {"Fe": 3.25, "Cr": 3.13, "Te": 0.14}, "net_spin_moment_μB_per_formula_unit": 0.79}, "without_it_on_the_same_k_points": {"sizes_of_spin_moments_μB": {"Fe": 3.25, "Cr": 3.12, "Te": 0.15}, "net_spin_moment_μB_per_formula_unit": 0.84}, "list_of_orders": [{"order": "spins opposed in none of the Fe–Fe pairs at 2.63 Å, all of the Cr–Fe pairs at 3.65 Å, none of the Cr–Cr pairs at 3.96 Å and none of the Cr–Fe pairs at 7.98 Å", "energy_meV_per_magnetic_atom": -46}, {"order": "the ground state's order (spins opposed in none of the Fe–Fe pairs at 2.63 Å, all of the Cr–Fe pairs at 3.65 Å, none of the Cr–Cr pairs at 3.96 Å and all of the Cr–Fe pairs at 7.98 Å)", "energy_meV_per_magnetic_atom": -45}, {"order": "spins opposed in none of the Fe–Fe pairs at 2.63 Å, all of the Cr–Fe pairs at 3.65 Å, all of the Cr–Cr pairs at 3.96 Å and none of the Cr–Fe pairs at 7.98 Å", "energy_meV_per_magnetic_atom": -24}, {"order": "parallel spins", "energy_meV_per_magnetic_atom": 0}, {"order": "spins opposed in all of the Fe–Fe pairs at 2.63 Å, all of the Cr–Fe pairs at 3.65 Å, none of the Cr–Cr pairs at 3.96 Å and none of the Cr–Fe pairs at 7.98 Å", "energy_meV_per_magnetic_atom": 82}]}, "structure": {"cell": {"a": 9.416, "b": 4.05, "c": 10.265, "beta": 113.72}, "sites": [["Rb", "2e", 0.2226, 0.25, 0.2461], ["Fe", "2e", 0.07, 0.25, 0.5836], ["Cr", "2e", 0.6743, 0.25, 0.153], ["Te", "2e", 0.127, 0.25, 0.8544], ["Te", "2e", 0.5287, 0.25, 0.8633], ["Te", "2e", 0.7613, 0.25, 0.4486]], "relaxed_in": "r²SCAN+rVV10", "starting_structure": "a calculated one from the Open Quantum Materials Database"}, "ground_state": {"method": "r²SCAN+rVV10", "program": "dft", "energy_above_hull_meV_per_atom": 11}, "notes_on_the_results": {"notes": ["By their coarse meshes of k-points, the list's energies can be several meV off.", "The polarisation is averaged over about 0.1 eV, and is negative since it favours the minority spin.", "The magnetic order is undecided, since the lowest states are too close to rank with confidence. One of them has opposed spins and no net moment, and the values are for another. Spins are parallel out to 2.64 Å, and opposed in all of the Cr–Fe pairs at 3.46 Å and in none of the Fe–Fe pairs at 4.05 Å.", "This is the lowest state found from 26 collinear starts. The list's distances and energies, per Fe or Cr atom, are from rougher runs with fewer k-points, on the structure relaxed from parallel spins. With the two compared states relaxed and with the full k-points, this state lies 66 meV per Fe or Cr atom below parallel spins. The order that is lowest in the list ends 0.2 meV per Fe or Cr atom above this one. The list leaves out further states, from −23 up.", "It isn't a half-metal: the majority spin has a gap of 1.21 eV, but the Fermi level lies 0.28 eV below it."]}}